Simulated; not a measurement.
{"formula": "CaSi2B2O8", "space_group": "Pnma", "property": "relaxed structure and ground state", "method": {"name": "B3LYP", "program": "dft", "in_general": "The crystal is relaxed with density functional theory in a plane-wave PAW code, using B3LYP, a hybrid functional that was fitted to molecules, with a fifth of exact exchange, with spin. DFT starts from a learned potential's guess (PET-MAD or PET-OMat) where that lies near the starting structure, and from the starting structure too where the guess goes far. A few collinear magnetic orders are tried wherever a moment survives, and the relaxation keeps the starting symmetry unless such an order lowers it. All this is at 0 K, for perfectly ordered crystals, without zero-point energy, spin–orbit coupling, a Hubbard U or long-range dispersion forces. Here r²SCAN relaxes each crystal first and searches its magnetic orders. B3LYP then relaxes it again on a coarser k-mesh, and its energy is corrected to the usual mesh by the change that r²SCAN shows between the two. In HSE06, where we tested it, that leaves an error of about 2 meV per atom in an insulator, and up to 20 in a metal. Where both functionals give a crystal no moments and a gap of over 0.15 eV, and r²SCAN shows that the coarser mesh displaces its structure, that is corrected in the same way."}, "structure": {"cell": {"a": 8.14, "b": 7.779, "c": 8.828}, "sites": [["Ca", "4c", 0.1113, 0.25, 0.0757], ["Si", "8d", 0.0556, 0.0551, 0.6924], ["B", "8d", 0.2386, 0.0794, 0.418], ["O", "4c", 0.3114, 0.25, 0.4269], ["O", "4c", 0.4919, 0.25, 0.8329], ["O", "8d", 0.0987, 0.0762, 0.3132], ["O", "8d", 0.1296, 0.0401, 0.8635], ["O", "8d", 0.1919, 0.0035, 0.5662]], "relaxed_in": "B3LYP", "starting_structure": "a measured one from the Crystallography Open Database", "before_relaxation": {"space_group": "Pnma", "cell": {"a": 8.037, "b": 7.722, "c": 8.757}, "sites": [["Ca", "4c", 0.1145, 0.25, 0.0765], ["Si", "8d", 0.0533, 0.0557, 0.6925], ["B", "8d", 0.2411, 0.0794, 0.4192], ["O", "4c", 0.3162, 0.25, 0.4282], ["O", "4c", 0.4863, 0.25, 0.836], ["O", "8d", 0.1004, 0.0782, 0.3135], ["O", "8d", 0.1263, 0.0423, 0.865], ["O", "8d", 0.1929, 0.0032, 0.568]]}}, "values": {"volume_Å3_per_atom": 10.75, "density_g_per_cm3": 2.92, "formation_energy_eV_per_atom": -2.993, "band_gap_eV": 7.86, "least_direct_gap_eV": 7.86, "magnetic_order": "none"}, "measured": ["Measured at 298 K: a = 8.037 Å, b = 7.722 Å and c = 8.757 Å (Sugiyama and Takéuchi, Zeitschrift für Kristallographie 173, 293, 1985; COD 9011472). The relaxed volume is 2.9% larger. In the measured cell, the relaxed fractional coordinates put every atom within 0.06 Å of its measured place."], "notes_on_the_results": {"notes": ["Relaxed CaSi₂B₂O₈: space group Pnma, 52 atoms in the primitive cell, 10.75 Å³ per atom, 2.92 g/cm³", "Neighbours: Ca has 7 O at 2.44 to 2.54 Å [2 more O at 3.04 Å]. Si has 4 O (3 at 1.62 and 1 at 1.63 Å) [SiO₄ tetrahedron]. B has 4 O at 1.46 to 1.50 Å. O1 has 2 B at 1.46 Å (131° apart) and 1 Ca at 2.44 Å. O2 has 2 Si at 1.62 Å (139° apart). O3, O4 and O5 have 1 B at 1.47 to 1.50 Å, 1 Si at 1.62 to 1.63 Å (B–O–Si 127 to 133°) and 1 Ca at 2.49 to 2.54 Å. The shortest Si–Si distance is 3.03 Å and Ca–Si 3.42 Å.", "Formation energy: −2.993 eV per atom, from fcc Ca (space group Fm-3m), Si (space group Fd-3m), α-rhombohedral B (space group R-3m) and O₂ molecules.", "Magnetism: no moments.", "r²SCAN had relaxed the crystal to 10.49 Å³ per atom.", "Band gap (B3LYP): 7.86 eV, direct, at Γ. On this structure r²SCAN's gap is 6.34 eV, and direct."]}, "run_times": {"this_calculation": ["The learned potential PET-MAD, first guess at the structure, which DFT may not use (52 atoms): 14 s on 4 vCPUs (Intel Xeon).", "r²SCAN single point, 2 runs (52 atoms): 12 s (8 k-points) and 71 s (3×3×3 k-mesh, spin-polarised) on 4 vCPUs.", "r²SCAN single point, 2 runs (52 atoms): 13 s (72 k-points) and 22 s (96 k-points) on 16 vCPUs.", "r²SCAN relaxation (52 atoms, 3×3×3 k-mesh, 6 steps): 4 s on one H100 GPU.", "B3LYP relaxation (52 atoms, 8 k-points, 6 steps): 70 s on 16 vCPUs (AMD EPYC).", "r²SCAN single point with band energies, 2 runs (52 atoms, 3×3×3 k-mesh): 7 s (bands at 4 k-points) and 37 s (bands at 42 k-points) on 16 vCPUs (AMD EPYC).", "B3LYP single point (52 atoms, 3×3×3 k-mesh): 32 s on 16 vCPUs (AMD EPYC).", "Together these used 55 vCPU-minutes and 4 s of an H100."]}}